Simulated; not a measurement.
{"step": "HCHO* → CH2* + O*", "face": "HfSi(210)", "about": "Part of a network of reactions for the thermal atomic layer deposition of HfSi on itself. The slab was cut from the crystal at rev-vdW-DF2's lattice (a = 6.878, b = 3.778, c = 5.234 Å), and is 6.0 Å thick, with its lowest 42% of atoms held and Si outermost. In rev-vdW-DF2 it had the lowest surface energy of 39 endings of 9 low-index faces that aren't polar, each in its smallest cell, at chemical potentials midway between those of the film's equilibria with its two neighbouring solids. In rev-vdW-DF2's tests of this slab with Cl, CO and an adatom, a finer k-mesh than the energies' moved an energy of adsorption by up to 0.004 eV (0.2%), a wider cell (where the site was the same) by 0.009 eV (0.5%), and more held layers by 0.07 eV (4.1%), where the percentages are of those energies' mean size.", "method": "Plane-wave PAW DFT in our DFT code. rev-vdW-DF2 made the structures and vibrations, from starts that learned potentials proposed, and r²SCAN+rVV10, optB88-vdW and RPBE are single points on those structures. optB88-vdW is close kin to rev-vdW-DF2, so their agreement shows little, and RPBE has no dispersion, so it binds large fragments too weakly. A star marks what is adsorbed. Each fragment is alone in its cell on a clean face, where a film that grows is crowded and rough. Energies are electronic, with no zero-point energy unless they say so. The slab is Hf24Si24, with its lowest 20 atoms held, in a cell of 1.07 nm² by 22.5 Å, with a dipole correction. Its k-mesh is 2×2 shifted for structures and 3×3 for energies, which are extrapolated from a Gaussian smearing of 0.2 eV. Each energy had a search for lower electronic states. rev-vdW-DF2's also tested for a magnet, and the other methods have spin only where it found one. Wavenumbers are with the slab held still, so by the reduced mass the stretch of a bond to one of its atoms is too low, by up to about half where that atom is much the lighter. Reactants and products are each at their lowest found, and apart, from runs that aren't among those timed here. Free molecules and solids were relaxed in rev-vdW-DF2 too, in cells and meshes of their own, and each method has one cutoff for them and the slab. Atoms count as bonded within 1.22 times the sum of their covalent radii plus 0.1 Å, and hollows of different stacking aren't told apart.", "search": "The learned potential PET-MAD began 18 scans and 40 guesses with the bonds half made, and refined the lowest, which it also tried at 24 other places. Another learned potential climbed from 32 copies of the lowest tops. DFT tried 3 of the lowest paths, and a lower one may exist. Moves between sites and conformers are taken to be faster than the step. One calculator jumped between all these structures, which is the likely cause of any warning on its trajectory's energy.", "known_errors": ["Against 15 barriers of small molecules on Ru, Rh, Ir and NiAl, derived from measurements (three are those of functionals that match molecular beams, one of them RPBE), the mean absolute error was 0.41 eV (46% of the mean size) in rev-vdW-DF2, 0.50 (55%) in r²SCAN+rVV10, 0.35 (39%) in optB88-vdW and 0.16 (18%) in RPBE. On average rev-vdW-DF2 put the 7 from the gas 0.56 eV (77%) too low, the 5 splittings on the surface 0.29 eV (31%) too low and the 3 recombinations 0.28 eV (22%) too high. In rev-vdW-DF2, 29 differences between them of over 0.2 eV (0.87 on average) were 58% off, and 86% had the right sign. So rev-vdW-DF2 missed our pass mark (0.2 eV and 25%, with differences under 50% off and 85% right in sign). RPBE met it. Trends between faces are barely tested. No measured case had a halogen, a precursor or a large ligand, or was on Mo or a silicide.", "A random 162 steps were searched again on PET-MAD alone, about three times as hard and from another seed. In rev-vdW-DF2 its top was over 0.1 eV lower (about 14% of a typical barrier) in 24, and that much higher in 11. Only 10 of the lower ones were converged saddles that lead to the products, and those were at most 0.5 eV lower.", "As a test of the program alone, VASP made r²SCAN+rVV10 single points on the same structures for 1099 steps of smaller fragments without spin. Its barriers differed from our DFT code's by a mean 0.004 eV (0.6% of their mean size), and by at most 0.03."], "outcome": "The top is a saddle that was converged on DFT's forces, with a negative curvature along its mode. DFT relaxations from its two sides gave the structures before and after it. Those could stop at 0.05 eV/Å, so either may be a shelf and no true minimum.", "top_above_the_reactants_eV": {"rev-vdW-DF2": 0.8, "r²SCAN+rVV10": 0.87, "optB88-vdW": 0.7, "RPBE": 0.91, "range": "0.21 eV, 26% of their mean size (0.17 eV without RPBE)"}, "top_above_the_free_molecule_eV": {"rev-vdW-DF2": -1.1, "r²SCAN+rVV10": -1.21, "optB88-vdW": -1.19, "RPBE": -0.29, "range": "0.92 eV, 97% of their mean size (0.11 eV without RPBE)", "signs": "agree"}, "reaction_energy_eV": {"rev-vdW-DF2": -1.64, "r²SCAN+rVV10": -1.75, "optB88-vdW": -1.67, "RPBE": -1.39, "range": "0.36 eV, 22% of their mean size (0.11 eV without RPBE)", "signs": "agree"}, "rates": {"about": "By transition-state theory, at kT/h over the highest in free energy of the top and the two sides, with no tunnelling, diffusion or count of equivalent paths. Where two fragments meet, a constant is per site, and is to be multiplied by both coverages. The adsorbate's atoms vibrate harmonically on a rigid slab, with imaginary modes and those under 50 cm⁻¹ raised to that, which understates the entropy of what is loosely bound.", "°C": [200, 300, 400], "forward": {"rev-vdW-DF2_zero_point_change_to_the_top_eV": -0.09, "rev-vdW-DF2_prefactor_over_the_top_at_300_°C_per_s": "1.4e+13", "log10_rate_constant_per_s": {"rev-vdW-DF2": [5.4, 6.8, 7.9], "r²SCAN+rVV10": [4.8, 6.3, 7.4], "optB88-vdW": [6.5, 7.8, 8.6], "RPBE": [4.3, 5.9, 7.1], "range": [2.2, 1.9, 1.5], "range_without_RPBE": [1.7, 1.5, 1.2]}}, "backward": {"rev-vdW-DF2_zero_point_change_to_the_top_eV": -0.02, "rev-vdW-DF2_prefactor_over_the_top_at_300_°C_per_s": "2.0e+13", "log10_rate_constant_per_s": {"rev-vdW-DF2": [-12.6, -8.0, -4.8], "r²SCAN+rVV10": [-14.5, -9.6, -6.1], "optB88-vdW": [-11.9, -7.4, -4.3], "RPBE": [-11.1, -6.8, -3.7], "range": [3.4, 2.8, 2.4], "range_without_RPBE": [2.6, 2.2, 1.8]}}, "from_the_gas": {"about": "Of an ideal gas that is trapped at every collision, and then either leaves or takes this step, on 15 sites a nm².", "collisions_per_site_and_s_at_10_Pa": [15000.0, 13000.0, 12000.0], "log10_chance_per_collision": {"rev-vdW-DF2": [0.0, 0.0, 0.0], "r²SCAN+rVV10": [0.0, 0.0, 0.0], "optB88-vdW": [0.0, 0.0, 0.0], "RPBE": [-0.9, -1.3, -1.5], "range": [0.9, 1.3, 1.5], "range_without_RPBE": [0.0, 0.0, 0.0]}}}, "in_rev-vdW-DF2": {"apart": {"HCHO*": "C to 2 Hf and 1 Si; H to 1 Hf; O to 1 Hf", "CH2*": "C to 2 Hf and 1 Si", "O*": "O to 2 Hf and 1 Si"}, "along_the_path": {"before": {"eV_against_the_top_on_the_structures_mesh": -0.52, "parting_C1–O4_Å": 1.51, "bonded": "C to 1 Hf; O to 2 Hf and 1 Si"}, "top": {"eV_against_the_top_on_the_structures_mesh": 0.0, "parting_C1–O4_Å": 2.11, "bonded": "C to 1 Hf; O to 2 Hf and 1 Si"}, "after": {"eV_against_the_top_on_the_structures_mesh": -2.12, "parting_C1–O4_Å": 3.65, "bonded": "C to 2 Hf and 1 Si; O to 2 Hf and 1 Si"}}, "at_the_top": {"bonds_to_the_slab_Å": {"C1–Hf(s)": [2.17], "O4–Si(s)": [1.76], "O4–Hf(s)": [2.16, 2.35]}, "own_bonds_Å": {"C1–H2": 1.1, "C1–H3": 1.1}, "bader_charge_e": -1.58, "bader_charges_e": {"C1": -0.34, "H2": 0.05, "H3": 0.05, "O4": -1.34}, "work_function_eV": {"clean": 4.4, "with_it": 4.29}, "d_band_centre_of_the_bonded_atoms_when_clean_eV": 1.42, "largest_move_of_a_slab_atom_Å": 0.18, "wavenumbers_cm-1": "317i 113 242 334 380 459 495 579 897 1310 2962 3044", "structure_Å": "C1 0.00 0.00 1.85; H2 0.20 0.85 2.52; H3 0.20 -0.95 2.38; O4 1.80 -0.06 0.75; Hf(s) -0.30 0.01 -0.30; Hf(s) 2.66 -1.30 -0.80; Si(s) 2.04 1.51 -0.01"}}, "notes": ["No barrier was sought between the gas and its adsorbed state."], "run_times": ["a search for a fragment's poses with the learned potential PET-MAD (52 atoms): 80 s on 16 vCPUs (Intel Xeon).", "a search for a step's saddles with the learned potential PET-MAD (52 atoms): 314 s on 16 vCPUs (AMD EPYC).", "rev-vdW-DF2 search for a saddle and its ends in our DFT code, with the learned potential PET-MAD choosing the steps (52 atoms): 709 s on 16 vCPUs (AMD EPYC).", "rev-vdW-DF2 relaxation of a slab in our DFT code (48 atoms): 69 s on 16 vCPUs (Intel Xeon).", "rev-vdW-DF2 single point on a slab in our DFT code, with a search for lower electronic states, 3 runs (48 to 52 atoms): 25 to 248 s each on 16 vCPUs (AMD EPYC, Intel Xeon).", "r²SCAN+rVV10 single point on a slab in our DFT code, with a search for lower electronic states, 2 runs (48 to 52 atoms): 90 to 138 s each on 16 vCPUs (AMD EPYC, Intel Xeon).", "optB88-vdW single point on a slab in our DFT code, with a search for lower electronic states, 2 runs (48 to 52 atoms): 37 to 50 s each on 16 vCPUs (AMD EPYC).", "RPBE single point on a slab in our DFT code, with a search for lower electronic states, 2 runs (48 to 52 atoms): 24 to 47 s each on 16 vCPUs (AMD EPYC).", "searches for saddles and their ends with a learned potential, and not DFT (52 atoms): 12 s on one shared H100.", "rev-vdW-DF2 force constants of an adsorbate by finite differences in our DFT code (52 atoms): 833 s on 16 vCPUs (Intel Xeon)."]}